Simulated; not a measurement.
{"formula": "MgFeCrO4", "space_group": "P4_122", "property": "dielectric response", "method": {"name": "r²SCAN+U (U = 2.5 eV on Fe and 1 eV on Cr) finite displacements for the vibrations and the Born charges, by forces and Berry phases, and HSE06 perturbation theory for the electronic permittivity, at 0 K, in its magnetic order", "program": "dft", "known_error": "In our tests of this method on magnetic insulators in which HSE06 gave a value, most of them with a U, the electronic permittivity was typically 5% from the measured one (12 crystals, whose mean errors reached 10%), and the static one typically 7% (15, many measured at room temperature, whose mean errors reached 21%)."}, "notes": ["Perturbation theory here doesn't take r²SCAN with spin, so the electronic permittivity is HSE06's, on the same structure.", "The indices and the reflectance, at normal incidence, hold well below the gap and above the vibrations, and the polarisability is by Clausius and Mossotti's relation. A single permittivity is a mean over directions, and the single index and the reflectance follow from the mean electronic permittivity. The principal indices are listed lowest first, and the birefringence is their spread.", "Tensors have x along a and y in the plane of a and b, and a Born tensor is that of the atom at its site's listed position, with a row for each direction of the field. An element's sites are numbered in the structure's order.", "The listed frequencies are harmonic, at Γ and transverse, with each degenerate set given once. Stability away from Γ wasn't calculated.", "The static permittivity is for a cell that keeps its shape, so it leaves out any part from a piezoelectric strain.", "The remaining notes are on the crystal's structure and ground state.", "In our tests on oxides, the gap in r²SCAN with a U missed measured ones by 0.5 eV on average, and was about as often too wide as too narrow.", "r²SCAN+U can choose the wrong magnetic order, or give one to a crystal that really has none."], "values": {"static_permittivity": 11.2, "electronic_permittivity": 4.19, "ionic_permittivity": 7.05, "refractive_index": 2.05, "principal_refractive_indices": [2.047, 2.047, 2.047], "birefringence": 0.001, "reflectance_below_the_gap": 0.118, "electronic_polarisability_Å3_per_formula_unit": 9.13, "static_permittivity_tensor": [[11.1, 0, 0], [0, 11.1, 0], [0, 0, 11.5]], "electronic_permittivity_tensor": [[4.19, 0, 0], [0, 4.19, 0], [0, 0, 4.19]], "born_charges_e": [{"site": "Mg", "mean": 2.24, "tensor": [[2.24, -0.01, -0.02], [-0.01, 2.24, 0.02], [0.02, -0.02, 2.24]]}, {"site": "Fe", "mean": 3.44, "tensor": [[4.31, 0, -1.18], [0, 2.6, 0], [-1.19, 0, 3.42]]}, {"site": "Cr", "mean": 2.72, "tensor": [[3.25, 0, 0.92], [0, 2.14, 0], [0.87, 0, 2.79]]}, {"site": "O1", "mean": -2.13, "tensor": [[-2.04, -0.01, 0.18], [-0.13, -2.28, -0.07], [0.23, -0.01, -2.07]]}, {"site": "O2", "mean": -2.07, "tensor": [[-2.16, 0.15, 0], [0.08, -1.9, 0.23], [-0.04, 0.17, -2.15]]}], "infrared_active_frequencies_cm-1": [139, 160, 201, 222, 226, 227, 245, 279, 292, 299, 332, 350, 355, 376, 386, 394, 404, 415, 425, 430, 445, 451, 454, 521, 554, 561, 587, 589, 596, 622, 653], "permittivity_that_each_adds": [0.0, 0.05, 0.07, 0.2, 0.15, 0.35, 0.0, 0.03, 0.04, 0.44, 0.48, 0.23, 0.01, 0.16, 0.36, 0.94, 0.68, 0.35, 0.01, 1.33, 0.01, 0.09, 0.44, 0.0, 0.08, 0.01, 0.34, 0.19, 0.0, 0.02, 0.0], "other_optical_frequencies_cm-1": [137, 145, 163, 178, 236, 257, 260, 290, 295, 369, 374, 377, 379, 398, 401, 415, 426, 450, 469, 485, 486, 522, 555, 560, 568, 579, 582, 596, 621, 671], "highest_polar_longitudinal_frequency_cm-1": 706}, "structure": {"cell": {"a": 5.94, "c": 8.41}, "sites": [["Mg", "4c", 0.2519, 0.2519, 0.375], ["Fe", "4a", 0, 0.2524, 0], ["Cr", "4b", 0.5, 0.2497, 0], ["O", "8d", 0.0214, 0.2536, 0.7584], ["O", "8d", 0.2544, 0.4797, 0.9869]], "relaxed_in": "r²SCAN+U (U = 2.5 eV on Fe and 1 eV on Cr)", "starting_structure": "a calculated one from the Open Quantum Materials Database"}, "ground_state": {"method": "r²SCAN+U", "program": "dft", "energy_above_hull_meV_per_atom": 18, "magnetic_order": "ferrimagnetic"}, "notes_on_the_results": {"notes": ["Of the 7.05 that the ions add to the mean permittivity, 1.33 comes from the vibration at 430 cm⁻¹ (kinetic energy 71% O and 22% Cr), 0.94 from that at 394 cm⁻¹ (83% O) and 0.68 from that at 404 cm⁻¹ (37% O, 29% Mg, 19% Fe and 15% Cr). The lowest vibration that adds 0.1 or more is at 222 cm⁻¹ (58% Fe, 17% Cr, 13% O and 11% Mg), and adds 0.20. The polar vibrations' mean frequency, weighted by what each adds and taken over inverse squares, is 357 cm⁻¹.", "The lowest optical vibration's kinetic energy is 55% Fe, 22% O and 21% Cr, and the highest one's 100% O.", "For comparison, the crystal was relaxed again and calculated wholly in PBEsol, with a U of 2.8 eV on Cr and 3.5 eV on Fe. Its volume there is 0.1% smaller. Its gap on the k-mesh is then 1.63 eV. That gives a mean electronic permittivity of 5.14 and a static one of 12.8, with the lowest vibration at 128 cm⁻¹. That relaxation, and any run in PBEsol with phonons or Berry phases, count in this record's times, but not in its values."]}, "run_times": {"this_property": ["r²SCAN+U finite-difference Γ-point phonons with their ground state (28 atoms, 64 k-points, spin-polarised): 8.6 min on 16 vCPUs (Intel Xeon).", "r²SCAN+U single point with Berry-phase polarisation, 22 runs (28 atoms, 100 k-points, spin-polarised): 34 s to 1.7 min each on 16 vCPUs (Intel Xeon), summing to 23 min.", "HSE06 single point (28 atoms, 3×3×3 k-mesh, spin-polarised): 2.0 min on 16 vCPUs (Intel Xeon).", "HSE06 DFPT permittivity and Born charges with their ground state (28 atoms, 3×3×3 k-mesh, further k-points of its own for the field's response, spin-polarised): 7.2 min on 32 vCPUs (Intel Xeon).", "PBEsol+U single point, 2 runs (28 atoms, spin-polarised): 32 s (36 k-points) and 84 s (150 k-points) on 4 vCPUs (Intel Xeon).", "PBEsol+U relaxation (28 atoms, 36 k-points, spin-polarised, 5 steps): 23 s on 16 vCPUs (Intel Xeon).", "PBEsol+U single point with band energies, 3 runs (28 atoms, 150 k-points, spin-polarised): from 31 s (bands at 19 k-points) to 70 s (bands at 66 k-points) on 16 vCPUs (Intel Xeon), summing to 2.3 min.", "PBEsol+U DFPT Γ-point phonons, permittivity and Born charges with their ground state (28 atoms, 64 k-points, further k-points of its own for the field's response, spin-polarised): 4.7 min on 16 vCPUs (Intel Xeon).", "Together these used 15 vCPU-hours."]}}